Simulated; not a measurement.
{"formula": "Tl2InPaCl8", "space_group": "P2/m", "property": "orbital make-up of the electronic states", "method": {"name": "r²SCAN+rVV10, with Löwdin's projections of the states", "program": "our DFT code", "known_error": "In our tests on 61 crystals, our DFT code and VASP agreed within 0.05 eV on a centre and 1 point on a share nine times in ten, but another choice of orbitals often changes a share by 10 to 60% of itself, and typically moves a centre by 0.1 eV, or by 0.3 for an early metal's d and 0.7 for a metal's p."}, "notes": ["Our DFT code projects the states on free atoms' orbitals, made orthogonal by Löwdin's method, and our own script averages over energy, so counts and shares are approximate.", "A shell's centre is the mean energy of the middle 80% of its filled states, over all its element's atoms, and its marks are the means around their 10% and 90% points. Its count includes its share of the bonds, so a formally empty shell has one too.", "Energies are from the valence-band top, and states are counted down to −12 eV, or −17 for Tl 6s, Tl 6p, In 5s, In 5p, Pa 6d and Cl 3p. A shell may have gaps between its marks, so its centre is a mean and needn't be a level. Weight in a distant band can pull a mark far out, and the centre too.", "In reality the 5f states of Pa are much changed by spin–orbit coupling and by correlation, which are left out, so their figures are only a rough guide.", "The shares of the highest filled and the lowest empty state are means over any states that are degenerate with them. Those within 0.3 eV can differ, since a flatter band nearby can outweigh that state.", "The rest of the states lies in shells that aren't named, such as most elements' outer s, or in no orbital, as between the atoms. Most metals' empty p shells aren't projected on, so their neighbours' counts and shares take in part of that weight.", "The d shell of Pa is wide enough to take in part of the neighbours' states, so its weight in the filled states can be too high.", "These states are calculated without spin–orbit coupling, which would split In 5p and Tl 6p.", "The remaining notes are on the crystal's structure and ground state.", "Few compounds of Pa have been made, so a missing competing phase is likelier than usual.", "Where empty 5f levels set the gap, that in r²SCAN+rVV10 can be far narrower than a hybrid functional's, and we haven't tested it against measurement.", "With spin–orbit coupling a gap in r²SCAN+rVV10 is usually too narrow, so it needn't be nearer the real one than the gap without."], "caution": "The crystal's structure or ground state is in some doubt; see the notes after the results.", "values": {"filled_shells": {"Tl 6s": {"electrons_per_atom": 1.9, "centre_eV": -3.49, "lower_mark_eV": -5.0, "upper_mark_eV": -0.6}, "Tl 6p": {"electrons_per_atom": 0.7, "centre_eV": null, "lower_mark_eV": null, "upper_mark_eV": -0.8}, "In 5s": {"electrons_per_atom": 1.9, "centre_eV": -1.96, "lower_mark_eV": -4.3, "upper_mark_eV": -0.1}, "In 5p": {"electrons_per_atom": 0.7, "centre_eV": null, "lower_mark_eV": null, "upper_mark_eV": -1.7}, "Pa 6d": {"electrons_per_atom": 2.5, "centre_eV": null, "lower_mark_eV": null, "upper_mark_eV": -3.1}, "Pa 5f": {"electrons_per_atom": 1.6, "centre_eV": -2.9, "lower_mark_eV": -3.7, "upper_mark_eV": -1.7}, "Cl 3p": {"electrons_per_atom": 5.3, "centre_eV": -2.91, "lower_mark_eV": -4.5, "upper_mark_eV": -1.3}}, "shares_within_0.3_eV_of_the_valence_band_top_percent": {"Cl 3p": 50, "In 5s": 44, "Pa 5f": 2, "Tl 6p": 1, "Pa 6d": 1, "the rest": 1}, "shares_within_0.3_eV_of_the_conduction_band_bottom_percent": {"Pa 5f": 94, "Cl 3p": 5, "the rest": 1}, "shares_of_the_highest_filled_state_percent": {"Cl 3p": 53, "In 5s": 43, "Pa 5f": 3, "the rest": 1}, "shares_of_the_lowest_empty_state_percent": {"Pa 5f": 99}}, "structure": {"cell": {"a": 7.411, "b": 9.556, "c": 5.759, "beta": 106.54}, "sites": [["Tl", "2i", 0, 0.2247, 0], ["In", "1g", 0.5, 0, 0.5], ["Pa", "1h", 0.5, 0.5, 0.5], ["Cl", "2m", 0.2542, 0, -0.0334], ["Cl", "2n", 0.2904, 0.5, 0.0676], ["Cl", "4o", 0.2854, 0.3015, 0.5678]], "relaxed_in": "r²SCAN+rVV10", "starting_structure": "a calculated one from the Alexandria database"}, "ground_state": {"method": "r²SCAN+rVV10", "program": "our DFT code", "energy_above_hull_meV_per_atom": 100, "magnetic_order": "none"}, "notes_on_the_results": {"notes": ["Part of Tl 6p lies far down, among the s bands, which pull its lower mark down to −14.6 eV, and can pull its centre too, which comes out at −4.81 eV, so neither is given as a value.", "Part of In 5p lies far down, among the s bands, which pull its lower mark down to −14.5 eV, and can pull its centre too, which comes out at −4.58 eV, so neither is given as a value.", "Part of Pa 6d lies far down, among the s bands, which pull its lower mark down to −15.6 eV, and can pull its centre too, which comes out at −6.39 eV, so neither is given as a value.", "The remaining notes are on the crystal's structure and ground state.", "The crystal's relaxation moved far from the starting structure."]}, "run_times": {"this_property": ["Our DFT code, r²SCAN+rVV10 single point with density of states (12 atoms, 72 k-points, 480-point k-mesh for the density of states): 46 s on 16 vCPUs (Intel Xeon)."]}}